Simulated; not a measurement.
{"formula": "Zr4Co3Zn", "space_group": "Pmm2", "property": "orbital make-up of the electronic states", "method": {"name": "r²SCAN, with Löwdin's projections of the states", "program": "our DFT code", "known_error": "In our tests on 61 crystals, our DFT code and VASP agreed within 0.05 eV on a centre and 1 point on a share nine times in ten, but another choice of orbitals often changes a share by 10 to 60% of itself, and typically moves a centre by 0.1 eV, or by 0.3 for an early metal's d and 0.7 for a metal's p."}, "notes": ["Our DFT code projects the states on free atoms' orbitals, made orthogonal by Löwdin's method, and our own script averages over energy, so counts and shares are approximate.", "A shell's centre is the mean energy of the middle 80% of its filled states, over all its element's atoms, and its marks are the means around their 10% and 90% points. Its count includes its share of the bonds, so a formally empty shell has one too.", "In our tests against measurement (in arXiv:1505.05245 and arXiv:2007.11150), r²SCAN put the d states of Zn and Cd 1.6 to 3.2 eV too high.", "Energies are from the Fermi level, and states are counted down to −12 eV, or −17 for Zr 4d and Zn 3d. A shell may have gaps between its marks, so its centre is a mean and needn't be a level. Weight in a distant band can pull a mark far out, and the centre too.", "Densities of states are of both spins, and are converged to about 5%, except beside narrow peaks and in dips. Those at the Fermi level are averaged over about 0.1 eV, so beside a steep edge they take in its tail.", "The rest of the states lies in shells that aren't named, such as most elements' outer s, or in no orbital, as between the atoms. Most metals' empty p shells aren't projected on, so their neighbours' counts and shares take in part of that weight.", "The remaining notes are on the crystal's structure and ground state.", "r²SCAN puts the magnetic metals Cr, Fe and Co too low in energy beside many of their compounds, so one that has been made can seem unstable, most of all where that element is among its competing phases.", "r²SCAN can give a metal moments that are too large, or that the real one lacks, and can choose the wrong order."], "caution": "The crystal's structure or ground state is in some doubt; see the notes after the results.", "values": {"filled_shells": {"Zr 4d": {"electrons_per_atom": 3.2, "centre_eV": -1.98, "lower_mark_eV": -4.0, "upper_mark_eV": -0.4}, "Co 3d": {"electrons_per_atom": 7.8, "centre_eV": -1.98, "lower_mark_eV": -3.2, "upper_mark_eV": -0.9}, "Zn 3d": {"electrons_per_atom": 9.9, "centre_eV": -7.44, "lower_mark_eV": -7.5, "upper_mark_eV": -7.3}}, "states_at_the_fermi_level_per_eV_per_atom": 0.61, "mean_states_per_eV_per_atom_in_ranges_from_the_fermi_level": {"−1.5 to 0 eV": 1.18, "−0.3 to 0 eV": 0.78, "0 to 0.3 eV": 0.66, "0 to 1.5 eV": 0.82}, "shares_at_the_fermi_level_percent": {"Zr 4d": 56, "Co 3d": 22, "the rest": 21}, "states_at_the_fermi_level_per_eV_per_atom_of_its_element": {"Zr 4d": 0.69, "Co 3d": 0.36, "Zn 3d": 0.014}}, "structure": {"cell": {"a": 3.229, "b": 4.234, "c": 9.953}, "sites": [["Zr", "1a", 0, 0, 0], ["Zr", "1b", 0, 0.5, 0.3031], ["Zr", "1c", 0.5, 0, 0.5123], ["Zr", "1d", 0.5, 0.5, 0.7754], ["Co", "1a", 0, 0, 0.7355], ["Co", "1b", 0, 0.5, 0.5621], ["Co", "1c", 0.5, 0, 0.2282], ["Zn", "1d", 0.5, 0.5, 0.0733]], "relaxed_in": "r²SCAN", "starting_structure": "a calculated one from the Alexandria database"}, "ground_state": {"method": "r²SCAN", "program": "our DFT code", "energy_above_hull_meV_per_atom": 90, "magnetic_order": "antiferromagnetic"}, "notes_on_the_results": {"notes": ["Within 1.5 eV of the Fermi level the density of states, per eV and atom and averaged over about 0.1 eV, is highest (1.87) at −1.30 eV. Within 1.5 eV of the Fermi level it is lowest (0.57) at +0.45 eV.", "The remaining notes are on the crystal's structure and ground state.", "In its magnetic order, a distortion shifts atoms by up to 0.01 Å, which is averaged out in the structure that is given."]}, "run_times": {"this_property": ["Our DFT code, r²SCAN single point with density of states (16 atoms, 220 k-points, 1,120-point k-mesh for the density of states, spin-polarised): 3.7 min on 16 vCPUs (AMD EPYC)."]}}